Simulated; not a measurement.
{"formula": "La2YIr9", "space_group": "R-3m", "property": "plasma frequency and Fermi velocity", "method": {"name": "r²SCAN", "program": "The DFT code and BoltzTraP2 26.3.1", "known_error": "In our tests on 28 metals, its plasma frequencies missed the measured ones by 13% in the median and were mostly too high, most of all in the magnets Fe and FeSn, at 1.7 and 2.6 times the measured."}, "notes": ["BoltzTraP2 interpolated the bands from 728 irreducible k-points. The sums over the Fermi surface are at 300 K, without spin–orbit coupling. The plasma frequency is Drude's, unscreened. All electrons are taken to have one mean free path λ, which isn't calculated. Correlations that make electrons heavier are left out."], "values": {"plasma_frequency_eV": 2.96, "rms_fermi_velocity_1e5_m_per_s": 2.81, "resistivity_times_mean_free_path_1e-16_ohm_m2": 17.0, "lowest_plasma_frequency_eV": 2.88, "highest_plasma_frequency_eV": 3.12, "resistivity_times_mean_free_path_along_best_axis_1e-16_ohm_m2": 16.5, "resistivity_times_mean_free_path_along_worst_axis_1e-16_ohm_m2": 17.2}, "structure": {"cell": {"a": 5.329, "c": 26.696}, "sites": [["La", "6c", 0, 0, 0.1394], ["Y", "3a", 0, 0, 0], ["Ir", "3b", 0, 0, 0.5], ["Ir", "6c", 0, 0, 0.3317], ["Ir", "18h", 0.1646, 0.8354, 0.4127]], "relaxed_in": "r²SCAN", "starting_structure": "a calculated one from the Alexandria database"}, "ground_state": {"method": "r²SCAN", "program": "dft", "energy_above_hull_meV_per_atom": 36, "magnetic_order": "none"}, "notes_on_the_results": {"notes": ["The plasma frequency is 2.88 eV in the ab plane and 3.12 along c, with a root mean square of 2.96. On their own k-mesh, these sums have 0.78 states per eV and atom at the Fermi level.", "The resistivity times λ is 17.2 × 10⁻¹⁶ Ω m² in the ab plane and 16.5 along c, with a harmonic mean of 17.0."]}, "run_times": {"this_property": ["r²SCAN single point with band energies (12 atoms, 242 k-points, bands at 48 k-points): 24 s on 4 vCPUs (AMD EPYC).", "r²SCAN single point with band energies, 6 runs (12 atoms, 242 k-points): from 12 s (bands at 132 k-points) to 50 s (bands at 728 k-points) on 16 vCPUs, summing to 2.9 min.", "BoltzTraP2, band interpolation and Boltzmann transport, 4 runs (12 atoms, 10 bands): from 3 s (48 irreducible k-points) to 5 s (728 irreducible k-points) on 4 vCPUs (Intel Xeon), summing to 15 s.", "Together these used 48 vCPU-minutes."]}}